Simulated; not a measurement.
{"formula": "Mg2FeRuO6", "space_group": "R3", "property": "infrared spectrum", "method": {"name": "r²SCAN+U (U = 2.5 eV on Fe), from the harmonic vibrations at Γ and the Born charges, with those charges from Berry phases, and with the electronic permittivity in HSE06", "program": "dft", "known_error": "In our tests of r²SCAN on 200 measured infrared and Raman lines of 41 crystals, half of the frequencies were within 1.6% and nine in ten within 7%, soft ones worst, but no intensity was compared with a measurement; none of those tests was on a magnet."}, "notes": ["In our tests HSE06's electronic permittivity was 5% below the measured one in MnO, and 7 to 25% below PBEsol+U's in four oxides.", "By symmetry, the optical modes are 9A + 9E, seen in both Raman and infrared spectra.", "Only a few kinds of bond are examined in naming a mode's motion, so it may also stretch others.", "The lines are at their harmonic, transverse frequencies. Stability away from Γ wasn't calculated. Intensities are areas, averaged over directions and for a mole of the formula as it's written. A relative one has the largest as 100. Brackets give the direction of the field that is absorbed. Only the main shares of the kinetic energy are given.", "The remaining notes are on the crystal's structure and ground state.", "r²SCAN+U can choose the wrong magnetic order, or give one to a crystal that really has none."], "caution": "Some of these results are doubtful; see the notes after them.", "structure": {"cell": {"a": 5.091, "c": 13.684}, "sites": [["Mg", "3a", 0, 0, 0], ["Mg", "3a", 0, 0, 0.4977], ["Fe", "3a", 0, 0, 0.2115], ["Ru", "3a", 0, 0, 0.7031], ["O", "9b", 0.0395, 0.3448, 0.772], ["O", "9b", 0.0416, 0.6826, 0.2743]], "relaxed_in": "r²SCAN+U (U = 2.5 eV on Fe)", "starting_structure": "a calculated one from the Alexandria database"}, "values": {"infrared_active_lines": 18, "strongest_line_cm-1": 480, "its_intensity_km_per_mol": 2380, "total_intensity_km_per_mol": 11913, "highest_polar_longitudinal_frequency_cm-1": 755, "lines": [{"frequency_cm-1": 213, "symmetry": "A (∥ c)", "relative_intensity": 7, "raman_active": true, "kinetic_energy": "Fe 49%, Mg 28%, Ru 16%"}, {"frequency_cm-1": 237, "symmetry": "E (⊥ c)", "relative_intensity": 45, "raman_active": true, "kinetic_energy": "Fe 61%, O 22%"}, {"frequency_cm-1": 268, "symmetry": "A (∥ c)", "relative_intensity": 27, "raman_active": true, "kinetic_energy": "Mg 39%, Fe 23%, O 21%"}, {"frequency_cm-1": 285, "symmetry": "E (⊥ c)", "relative_intensity": 8, "raman_active": true, "kinetic_energy": "O 50%, Mg 32%"}, {"frequency_cm-1": 294, "symmetry": "E (⊥ c)", "relative_intensity": 13, "raman_active": true, "kinetic_energy": "O 63%, Mg 27%"}, {"frequency_cm-1": 309, "symmetry": "A (∥ c)", "relative_intensity": 40, "raman_active": true, "kinetic_energy": "Mg 60%, O 39%"}, {"frequency_cm-1": 328, "symmetry": "E (⊥ c)", "relative_intensity": 8, "raman_active": true, "kinetic_energy": "O 57%, Mg 32%"}, {"frequency_cm-1": 374, "symmetry": "E (⊥ c)", "relative_intensity": 14, "raman_active": true, "kinetic_energy": "Mg 48%, O 38%"}, {"frequency_cm-1": 391, "symmetry": "A (∥ c)", "relative_intensity": 0, "raman_active": true, "kinetic_energy": "Mg 38%, O 36%, Ru 20%"}, {"frequency_cm-1": 422, "symmetry": "A (∥ c)", "relative_intensity": 0, "raman_active": true, "kinetic_energy": "O 90%"}, {"frequency_cm-1": 437, "symmetry": "E (⊥ c)", "relative_intensity": 81, "raman_active": true, "kinetic_energy": "O 66%, Mg 30%"}, {"frequency_cm-1": 456, "symmetry": "A (∥ c)", "relative_intensity": 14, "raman_active": true, "kinetic_energy": "O 88%"}, {"frequency_cm-1": 480, "symmetry": "E (⊥ c)", "relative_intensity": 100, "raman_active": true, "kinetic_energy": "O 86%"}, {"frequency_cm-1": 526, "symmetry": "A (∥ c)", "relative_intensity": 5, "raman_active": true, "kinetic_energy": "O 97%"}, {"frequency_cm-1": 562, "symmetry": "A (∥ c)", "relative_intensity": 69, "raman_active": true, "kinetic_energy": "O 90%", "motion": "stretches Ru–O"}, {"frequency_cm-1": 569, "symmetry": "E (⊥ c)", "relative_intensity": 30, "raman_active": true, "kinetic_energy": "O 93%", "motion": "stretches Fe–O and Ru–O"}, {"frequency_cm-1": 609, "symmetry": "E (⊥ c)", "relative_intensity": 39, "raman_active": true, "kinetic_energy": "O 93%", "motion": "stretches Ru–O"}, {"frequency_cm-1": 715, "symmetry": "A (∥ c)", "relative_intensity": 0, "raman_active": true, "kinetic_energy": "O 99%", "motion": "stretches Ru–O and Fe–O"}]}, "ground_state": {"method": "r²SCAN+U", "program": "dft", "energy_above_hull_meV_per_atom": 6, "magnetic_order": "ferrimagnetic"}, "notes_on_the_results": {"notes": ["The second strongest line, at 437 cm⁻¹, is 81% as strong as the strongest, so a small error could make them change places.", "The Born charges, as means over directions and each element's atoms, are 2.13 for Mg, 4.65 for Fe, 5.88 for Ru and −2.47 for O. A line's dipole needn't follow from the mean Born charges, since their principal values run from 1.37 to 2.56 for Mg and from −4.34 to −1.39 for O.", "The remaining notes are on the crystal's structure and ground state.", "The crystal has moments on Ru, which has no U, and in our tests on such compounds the gap in r²SCAN+U was typically a third of HSE06's.", "The ground state leaves out spin–orbit coupling, which is strong on Ru, and can change or remove the moments, and with them the order and any gap."]}, "run_times": {"this_property": ["r²SCAN+U finite-difference Γ-point phonons with their ground state (10 atoms, 162 k-points, spin-polarised): 1.7 min on 16 vCPUs (AMD EPYC).", "r²SCAN+U single point with Berry-phase polarisation (10 atoms, 6×6×6 k-mesh, spin-polarised): 19 s on 4 vCPUs (AMD EPYC).", "r²SCAN+U single point with Berry-phase polarisation, 20 runs (10 atoms, 6×6×6 k-mesh, spin-polarised): 11 to 17 s each on 16 vCPUs (AMD EPYC), summing to 4.6 min.", "HSE06 single point (10 atoms, 50 k-points, spin-polarised): 19 s on 16 vCPUs (AMD EPYC).", "HSE06 DFPT permittivity and Born charges with their ground state (10 atoms, 50 k-points, further k-points of its own for the field's response, spin-polarised): 2.3 min on 16 vCPUs (AMD EPYC).", "Together these used 2.4 vCPU-hours."]}}